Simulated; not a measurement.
{"formula": "CoSi", "space_group": "Pnma", "property": "relaxed structure and formation energy", "method": {"name": "r²SCAN", "program": "dft", "known_error": "On alloys and other crystals with few anions or none in our tests, it missed measured formation enthalpies by 0.05 eV per atom and volumes by 1.5% on average. Its competing phases and elements may have used any of our builds. Put on one zero, their energies agreed within 0.13 meV per atom in nine of ten, but about one magnetic run in fifty ended in another state."}, "notes": ["A learned potential took the relaxation's first steps, and DFT finished it. No distortion of lower symmetry was looked for, except any that an order of spins or orbitals brings, so the crystal may be unstable against one.", "The hull is built from a list of measured and predicted phases of these elements, in the same method. Most of those were relaxed by a learned potential and then loosely by DFT, which in a few left the potential's cell as it was.", "In our tests the cohesive energies of 22 transition metals missed by 0.4 eV per atom on average, and a compound carries its elements' errors in proportion.", "The formation energy is relative to ferromagnetic fcc Co (lower in r²SCAN than its usual form) and diamond Si.", "r²SCAN puts the magnetic metals Cr, Fe and Co too low in energy beside many of their compounds, so one that has been made can seem unstable, most of all where that element is among its competing phases. In our tests, the formation energies of CoSb, Co₂P, Zr₂Co, HfCo₂, FeGe, FeSi and Cr₃Si lay about 0.1 to 0.2 eV per atom above measured ones, but those of Pt's alloys with Cr or Fe (CrPt₃, FePt, FePt₃ and Fe₃Pt) lay about as far below.", "r²SCAN can choose the wrong magnetic order, or give one to a crystal that really has none."], "caution": "Some of these results are doubtful; see the notes after them.", "structure": {"cell": {"a": 5.272, "b": 2.928, "c": 5.953}, "sites": [["Co", "4c", 0.0032, 0.25, 0.198], ["Si", "4c", 0.1874, 0.25, 0.5607]], "relaxed_in": "r²SCAN", "before_relaxation": {"source": "a calculated one from the Alexandria database", "space_group": "Pnma", "cell": {"a": 5.321, "b": 2.915, "c": 6.011}, "sites": [["Co", "4c", 0.0039, 0.25, 0.1983], ["Si", "4c", 0.1886, 0.25, 0.5587]]}}, "values": {"formation_energy_eV_per_atom": -0.426, "energy_above_hull_meV_per_atom": 53, "cohesive_energy_eV_per_atom": 5.12, "band_gap_eV": 0.1, "gap_is_direct": false, "least_direct_gap_eV": 0.21, "density_g_per_cm3": 6.29, "volume_Å3_per_atom": 11.49, "magnetic_order": "antiferromagnetic", "kind_of_order_is_decided_in_this_method": true, "net_moment_μB_per_formula_unit": 0.0, "dimensions_of_bonding": 3, "is_polar": false, "nearest_neighbours_Å": {"Co–Si": 2.27}, "neighbours": {"Co": "6 Si at 2.27 to 2.37 Å and 4 Co (2 at 2.71 and 2 at 2.78 Å)", "Si": "6 Co at 2.27 to 2.37 Å and 2 Si at 2.56 Å"}, "lowest_mixture_of_other_formulas": [{"formula": "Co5Si3", "space_group": "Pbam", "share_of_atoms": 0.571, "formation_energy_eV_per_atom": -0.353, "structure_is_by_analogy": true}, {"formula": "CoSi2", "space_group": "Fm-3m", "share_of_atoms": 0.429, "formation_energy_eV_per_atom": -0.401, "structure_is_from": "the Materials Project"}], "energy_above_that_mixture_meV_per_atom": -52}, "measured": ["Measured on CoSi (P213): density 6.56 g/cm³ (300 K).", "Measured on CoSi (cubic, P213): density 6.65 g/cm³.", "Measured on CoSi (P213): formation enthalpy -100.4 kJ/mol, or -0.5203 eV/atom (298 K).", "Measured on CoSi (cubic, P213): formation enthalpy -100.5 kJ/mol, or -0.5208 eV/atom.", "Measured on CoSi (FeSi type, P213): formation enthalpy -24 kcal/mol."], "notes_on_the_results": {"notes": ["The crystal lies 53 meV per atom above another structure of this formula, a measured one (COD 1010036) in space group P2_13. That structure has a formation energy of −0.479 eV per atom and 10.5 Å³ per atom, and is listed with 8 atoms in its primitive cell. On its own mesh of k-points, that structure's gap is zero in r²SCAN.", "The relaxed crystal is itself among the listed phases, one built by analogy with a form of NiSi.", "The band gap is indirect, from a point near k = (0, 0.33, 0) to Γ. The least direct gap lies at a point near k = (0, 0.31, 0). Here k is in the reciprocal axes of the conventional cell.", "Calculated moments can open a gap as narrow as this crystal's in one that is really a metal, as r²SCAN's do in TaSe₂, though a real gap may also be wider."]}, "run_times": {"relaxation_and_ground_state": ["The learned potential PET-OMat, first guess at the structure, which DFT may not use (8 atoms): 10 s on 4 vCPUs (Intel Xeon).", "r²SCAN single point, 9 runs (8 atoms): from 9 s (500 k-points, light settings) to 45 s (400 k-points, spin-polarised) on 4 vCPUs (Intel Xeon), summing to 3.7 min.", "r²SCAN single point, 11 runs (spin-polarised): from 10 s (16 atoms, 264 k-points, light settings) to 28 s (16 atoms, 300 k-points, light settings) on 16 vCPUs (Intel Xeon), summing to 3.1 min.", "r²SCAN relaxation, 2 runs (8 atoms, spin-polarised): 8 s (440 k-points, 7 steps) and 18 s (400 k-points, 6 steps) on 16 vCPUs.", "r²SCAN single point with band energies (8 atoms, 400 k-points, bands at 247 k-points, spin-polarised): 56 s on 16 vCPUs (Intel Xeon).", "r²SCAN single point with band energies, 2 runs (8 atoms, 400 k-points, spin-polarised): 33 s (bands at 29 k-points) and 50 s (bands at 32 k-points) on 4 vCPUs (Intel Xeon).", "Together these used 92 vCPU-minutes."]}}